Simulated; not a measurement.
{"formula": "Ce3WN6", "space_group": "Cmc2_1", "property": "spin–orbit splittings at the band edges", "method": {"name": "r²SCAN with spin–orbit coupling", "program": "dft", "known_error": "In our tests on 11 semiconductors with no atom heavier than tellurium, r²SCAN's split-off energies were typically 5% under the measured ones (in Carrier and Wei, arXiv:cond-mat/0403409), while its gaps are usually too narrow, and its spin splittings have had only one test against measurement (Sakano et al., arXiv:1205.3005)."}, "notes": ["The bands, and so the gap, were made self-consistent with spin–orbit coupling, with no atom moved.", "Coordinates of k are in the reciprocal axes of the conventional cell.", "The remaining notes are on the crystal's structure and ground state.", "The gap in r²SCAN is typically 20 to 30% too narrow, by our tests."], "structure": {"cell": {"a": 9.188, "b": 11.678, "c": 5.597}, "sites": [["Ce", "4a", 0, 0.1023, 0], ["Ce", "8b", 0.1989, 0.3967, 0.0263], ["W", "4a", 0, 0.3038, 0.5681], ["N", "4a", 0, 0.2897, 0.2293], ["N", "4a", 0, 0.45, 0.6928], ["N", "8b", 0.1539, 0.2378, 0.7299], ["N", "8b", 0.1597, 0.0099, 0.2713]], "relaxed_in": "r²SCAN", "starting_structure": "a calculated one from the Alexandria database"}, "values": {"r²SCAN_gap_without_the_coupling_eV": 1.45, "r²SCAN_gap_with_the_coupling_eV": 1.36, "valence_top_at": "near k = (0.58, 0, 0)", "conduction_bottom_at": "near k = (0, 0.42, 0)", "valence_spin_splitting_meV": 20, "conduction_spin_splitting_meV": 29}, "ground_state": {"method": "r²SCAN", "program": "dft", "energy_above_hull_meV_per_atom": 0, "magnetic_order": "none"}, "notes_on_the_results": {"notes": ["Without the coupling, neither edge is a threefold level that lies clear of the other bands, so no split-off energy is given.", "Spins at the valence edge: the band's two branches lie 20 meV apart, with their spins along [0 1 0]. The edge is a valley away from the k-points at which time reversal makes them meet, so it has no linear coefficient. Of such points the band comes nearest to the edge at the zone-boundary point k = (0, 1, 0), 34 meV lower, near which its branches part by 2αk, with α of 0.07 eV Å along [1 0 0] and next to nothing across it.", "Spins at the conduction edge: the band's two branches lie 29 meV apart, with their spins along [1 0 0]. The edge is a valley away from the k-points at which time reversal makes them meet, so it has no linear coefficient. Of such points the band comes nearest to the edge at Γ, 21 meV higher, near which its branches part by 2αk, with α of 0.10 eV Å across [0 0 1] and next to nothing along it."]}, "run_times": {"this_property": ["r²SCAN+SOC single point with band energies (20 atoms, 36 k-points, with a search for the band edges over many further k-points): 1.9 min on 16 vCPUs (Intel Xeon)."]}}